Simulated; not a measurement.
{"material": "amorphous SiO₂/largely crystalline HfO₂ with an oxide layer of 75% Al and 25% Gd", "family": "dipole layers between amorphous silica and largely crystalline hafnia", "design": {"dopant": "Al", "codopant": "Gd", "share": 25}, "added_cations_1e14_per_cm2": {"Al": 5.44, "Gd": 1.81}, "method": "Learned potentials made this structure. NEP89 quenched the two films, and PET-MAD relaxed them, and then, with every mass set to 25 u, melted the middle of the stack at 5000 K, held it at 3200 K for 4.5 ps, cooled it to 1400 K in 9 ps and then to 100 K, and relaxed it. r²SCAN in VASP at 420 eV (PAW, Γ point, dipole correction) then relaxed it for up to 12 steps, towards 0.12 eV/Å. Atoms tagged 0 stayed where the potentials put them, and those tagged 2 moved as one body. A threshold shift is the vacuum step of a blank, which is the same stack with a layer of HfO₂, less this stack's. The learned potential is poor for open 4f shells, so it melted Y in place of Gd, and only the DFT relaxation tells the two apart. There Gd is trivalent, with its 4f electrons held in the core, so their levels are left out of the gap. Our DFT code has no PAW file of Eu, Gd or Yb with 4f in the core, so VASP calculated these cells. The undoped ones are our DFT code's.", "check_against_measurements": "This method missed its check: for six elements, differences between mean shifts were 0.32 V off, where 0.25 was allowed and predicting no change gives 0.44. That supports a large change's direction, and not its size. The other quantities are unchecked. Measured with Al alone, in other stacks: +40 mV for each 10¹⁴/cm² (Suarez-Segovia et al., IEEE Electron Device Letters), and +0.12 V for 0.56 nm of its oxide (Zheng et al., IEEE Transactions on Electron Devices, 2022). Measured with Gd alone, in other stacks: about −0.35 V from a cap of unknown dose, though +0.11 V without the gate's silicon overlayer (Caraveo-Frescas et al., Applied Physics Letters, 2012).", "limits": "There is no silicon channel, gate metal or fixed charge, and the layer was put at the interface by hand. The potentials have no explicit long-range electrostatics. PET-MAD's energies favour large dipoles more than r²SCAN's do, so it probably exaggerates differences between layers. The slab's free faces can set its gap. The melt's height is fixed by an assumed volume for each oxide, which the added thickness mostly repeats.", "note": "This is one small glass. Its step scatters from glass to glass by 0.6 to 1.2 V, depending on the layer, so only the mean of many is a prediction. A state's shares are of its weight inside VASP's PAW spheres, and another division would give other shares.", "zero_of_the_shifts": "The blank only adds HfO₂ to HfO₂, which should shift nothing, yet its vacuum step lies 0.26 ± 0.05 V from that of the stack with no layer, for an unknown cause. So the zero of these shifts is unsure by about that much, and those from the blank were mostly more negative than the measured ones. This layer's mean shift is negative from the blank and positive from the stack with no layer, so the calculation doesn't show which way it moves a threshold.", "threshold_shift_of_all_cells_V": {"mean": -0.094, "standard_error": 0.076, "cells": 127, "mean_from_the_stack_with_no_layer": 0.171}, "r2SCAN": {"vacuum_step_hafnia_less_silica_eV": -0.311, "slab_gap_eV": 3.867, "highest_filled_state_shares": {"O": 0.94, "Si": 0.0, "Hf": 0.06, "Al": 0.0, "Gd": 0.0}, "lowest_empty_state_shares": {"O": 0.18, "Si": 0.0, "Hf": 0.81, "Al": 0.0, "Gd": 0.02}, "threshold_shift_V": -1.282, "largest_force_left_eV_per_angstrom": 0.091, "dopants": {"Al": {"effective_coordination_number": 3.93, "oxygen_bond_angstrom": 1.761, "share_of_its_oxygens_on_Si": 0.5, "share_of_its_oxygens_on_Hf": 0.59}, "Gd": {"effective_coordination_number": 5.29, "oxygen_bond_angstrom": 2.296, "share_of_its_oxygens_on_Si": 0.67, "share_of_its_oxygens_on_Hf": 0.5}}, "Si_O_Si_bridges": 40, "oxygens_on_one_Si": 16, "O_O_bonds": 0}, "structure_from_the_learned_potentials": {"cell_angstrom": [10.5, 10.5, 29.0], "elements": "O O O Si O O Si O O Si Si Si O O Si Si O Si O Si O Si Si Si O O Si O Si O O O Si Si O O Si O O Si O O Si O O O O O O O O O O Si O Si Si O O Si O O O O O O O O Si O O O O O O O Hf Hf Hf Hf Hf Hf O Hf O Hf O O O O Hf O Hf O O O Hf O O Hf O O O O O O Hf Hf O O O O Hf Hf O O O O O O O O O O Hf O O O O O Hf Hf Hf Hf O Hf O Hf O O O O O Hf Al O O O O O O Al Al Al O Gd O Al O Al O Gd O O", "tags": "10010000100000111011110111110010001010000100001011110011000110000111010121122221211111121222112222112211111121212121211121222121221122221212122111111111111111111111", "positions_angstrom": [[3.135, 2.097, 12.712], [1.394, 6.51, 7.674], [8.62, 4.161, 5.417], [0.809, 10.413, 11.812], [8.257, 10.079, 8.956], [5.277, 7.773, 5.888], [3.845, 8.242, 6.456], [9.301, 0.424, 6.855], [5.087, 8.249, 10.478], [4.896, 7.31, 9.167], [1.675, 0.043, 9.042], [8.517, 4.153, 8.545], [9.757, 8.275, 7.588], [2.667, 0.768, 8.005], [8.522, 9.824, 10.562], [6.958, 1.704, 11.223], [1.987, 2.052, 15.547], [6.628, 7.547, 6.742], [4.355, 5.875, 9.716], [0.586, 1.497, 16.256], [4.109, 2.068, 10.219], [6.704, 7.414, 14.336], [4.367, 3.67, 6.459], [4.785, 8.059, 12.076], [8.726, 8.35, 11.12], [10.382, 3.851, 11.669], [8.79, 4.093, 11.516], [3.816, 9.035, 12.829], [2.022, 5.938, 6.291], [6.277, 7.185, 8.309], [7.515, 1.42, 17.084], [3.202, 4.806, 6.325], [3.911, 0.792, 6.995], [8.727, 9.536, 7.506], [6.529, 2.426, 9.851], [3.847, 7.892, 8.06], [1.065, 4.831, 12.217], [3.892, 2.138, 6.037], [4.679, 3.568, 8.049], [0.535, 7.675, 8.394], [0.061, 2.708, 6.585], [8.238, 2.521, 11.82], [7.195, 4.681, 6.087], [7.486, 8.92, 6.674], [1.434, 8.998, 8.638], [0.747, 5.16, 5.575], [0.498, 6.326, 12.451], [3.81, 9.864, 6.214], [0.179, 7.062, 9.818], [7.241, 0.139, 11.218], [6.186, 7.791, 12.854], [5.748, 1.886, 12.405], [7.202, 4.192, 7.625], [10.064, 4.243, 6.236], [8.21, 4.99, 12.68], [3.769, 5.362, 11.128], [5.148, 2.332, 8.977], [7.341, 6.294, 6.026], [0.371, 0.977, 8.841], [4.278, 2.55, 11.752], [1.926, 0.156, 10.644], [2.702, 7.331, 5.702], [9.688, 4.899, 7.688], [8.979, 2.593, 8.661], [5.714, 4.137, 5.609], [2.241, 4.857, 11.074], [4.658, 4.133, 11.714], [8.352, 4.663, 10.071], [9.943, 1.676, 7.71], [3.873, 6.617, 12.168], [5.21, 1.019, 7.991], [8.297, 7.455, 14.476], [9.891, 1.051, 23.583], [8.069, 9.717, 17.998], [2.81, 9.707, 19.975], [1.141, 3.445, 21.567], [2.894, 4.862, 22.049], [1.141, 2.199, 23.155], [8.147, 7.444, 23.158], [4.487, 0.272, 19.274], [6.393, 4.863, 22.048], [8.291, 3.253, 16.834], [4.196, 3.3, 14.907], [8.969, 8.027, 18.846], [10.42, 6.909, 19.673], [3.84, 1.922, 16.689], [0.588, 1.793, 17.832], [8.153, 8.693, 21.576], [2.998, 1.839, 19.881], [1.143, 5.972, 21.768], [9.894, 10.108, 22.061], [1.145, 8.694, 21.575], [6.763, 10.15, 16.419], [6.313, 5.803, 14.626], [9.897, 8.74, 23.538], [2.893, 8.742, 23.531], [8.142, 2.197, 23.153], [2.891, 3.494, 23.524], [3.748, 6.49, 15.266], [4.801, 4.98, 15.976], [9.892, 3.493, 23.529], [4.642, 0.724, 21.765], [9.656, 7.638, 17.032], [0.28, 10.442, 15.919], [0.76, 0.838, 13.114], [2.505, 7.614, 17.855], [4.15, 7.994, 16.687], [1.369, 0.681, 19.299], [4.644, 5.976, 21.76], [3.739, 3.864, 17.39], [6.39, 3.493, 23.519], [2.905, 5.082, 19.949], [2.891, 10.11, 22.057], [8.135, 1.018, 19.157], [2.898, 6.299, 23.577], [5.907, 4.61, 19.762], [8.145, 0.72, 21.769], [9.85, 0.336, 19.944], [0.845, 8.824, 12.194], [5.177, 9.569, 17.654], [2.892, 1.054, 23.58], [8.639, 2.934, 18.707], [1.14, 0.722, 21.77], [4.64, 3.45, 21.565], [6.392, 10.111, 22.057], [5.054, 1.93, 18.329], [6.394, 6.3, 23.576], [9.771, 0.193, 11.206], [8.148, 3.444, 21.567], [8.145, 5.973, 21.765], [1.025, 8.699, 16.619], [4.114, 3.632, 19.468], [4.641, 2.2, 23.149], [4.646, 7.446, 23.155], [9.893, 6.298, 23.581], [9.894, 4.86, 22.053], [6.424, 0.218, 19.944], [1.144, 7.445, 23.159], [6.627, 4.402, 17.029], [6.395, 8.742, 23.529], [2.738, 8.911, 15.559], [4.644, 8.698, 21.573], [6.39, 1.053, 23.577], [1.677, 7.649, 19.71], [6.216, 1.69, 14.299], [5.246, 0.964, 15.58], [2.87, 0.468, 17.698], [8.95, 5.039, 15.589], [7.606, 6.734, 18.733], [7.446, 0.369, 14.461], [6.036, 8.36, 15.501], [7.729, 4.763, 14.315], [10.305, 7.594, 11.402], [2.608, 2.948, 14.12], [1.666, 4.307, 13.614], [2.308, 7.656, 13.725], [0.671, 9.171, 18.645], [9.517, 6.738, 15.516], [7.299, 3.063, 14.608], [6.402, 5.572, 18.412], [0.623, 7.344, 15.119], [9.282, 1.323, 13.693], [9.846, 2.341, 15.582], [5.066, 6.362, 17.53]]}, "structure_after_r2SCAN": {"cell_angstrom": [10.5, 10.5, 29.0], "elements": "O O O Si O O Si O O Si Si Si O O Si Si O Si O Si O Si Si Si O O Si O Si O O O Si Si O O Si O O Si O O Si O O O O O O O O O O Si O Si Si O O Si O O O O O O O O Si O O O O O O O Hf Hf Hf Hf Hf Hf O Hf O Hf O O O O Hf O Hf O O O Hf O O Hf O O O O O O Hf Hf O O O O Hf Hf O O O O O O O O O O Hf O O O O O Hf Hf Hf Hf O Hf O Hf O O O O O Hf Al O O O O O O Al Al Al O Gd O Al O Al O Gd O O", "tags": "10010000100000111011110111110010001010000100001011110011000110000111010121122221211111121222112222112211111121212121211121222121221122221212122111111111111111111111", "positions_angstrom": [[3.045, 2.236, 12.71], [1.394, 6.51, 7.674], [8.62, 4.161, 5.417], [0.754, 10.508, 11.762], [8.257, 10.079, 8.956], [5.277, 7.773, 5.888], [3.845, 8.242, 6.456], [9.301, 0.424, 6.855], [5.029, 8.326, 10.418], [4.896, 7.31, 9.167], [1.675, 0.043, 9.042], [8.517, 4.153, 8.545], [9.757, 8.275, 7.588], [2.667, 0.768, 8.005], [8.458, 9.91, 10.568], [6.907, 1.804, 11.264], [1.791, 2.434, 15.476], [6.628, 7.547, 6.742], [4.346, 5.898, 9.718], [0.373, 1.945, 16.169], [4.089, 2.108, 10.212], [6.521, 7.795, 14.318], [4.367, 3.67, 6.459], [4.635, 8.244, 12.004], [8.611, 8.43, 11.123], [10.304, 3.977, 11.677], [8.709, 4.2, 11.536], [3.58, 9.218, 12.636], [2.022, 5.938, 6.291], [6.277, 7.185, 8.309], [7.251, 1.829, 17.03], [3.202, 4.806, 6.325], [3.911, 0.792, 6.995], [8.727, 9.536, 7.506], [6.514, 2.475, 9.853], [3.847, 7.892, 8.06], [0.966, 5.012, 12.158], [3.892, 2.138, 6.037], [4.679, 3.568, 8.049], [0.535, 7.675, 8.394], [0.061, 2.708, 6.585], [8.162, 2.64, 11.881], [7.195, 4.681, 6.087], [7.486, 8.92, 6.674], [1.434, 8.998, 8.638], [0.747, 5.16, 5.575], [0.331, 6.461, 12.44], [3.81, 9.864, 6.214], [0.105, 7.095, 9.809], [7.192, 0.242, 11.229], [6.017, 8.168, 12.838], [5.671, 2.026, 12.403], [7.202, 4.192, 7.625], [10.064, 4.243, 6.236], [8.084, 5.17, 12.617], [3.693, 5.48, 11.132], [5.148, 2.332, 8.977], [7.341, 6.294, 6.026], [0.371, 0.977, 8.841], [4.197, 2.634, 11.735], [1.913, 0.208, 10.631], [2.702, 7.331, 5.702], [9.688, 4.899, 7.688], [8.979, 2.593, 8.661], [5.714, 4.137, 5.609], [2.139, 5.057, 11.012], [4.534, 4.223, 11.712], [8.304, 4.684, 10.049], [9.943, 1.676, 7.71], [3.836, 6.743, 12.151], [5.21, 1.019, 7.991], [8.114, 7.88, 14.43], [9.581, 1.588, 23.448], [7.788, 10.158, 17.969], [2.498, 10.204, 19.868], [0.832, 3.982, 21.432], [2.585, 5.399, 21.913], [0.832, 2.736, 23.02], [7.838, 7.981, 23.023], [4.193, 0.705, 19.186], [6.084, 5.4, 21.912], [8.049, 3.641, 16.747], [4.053, 3.645, 14.851], [8.706, 8.494, 18.753], [10.149, 7.371, 19.559], [3.63, 2.328, 16.629], [0.324, 2.257, 17.73], [7.843, 9.23, 21.44], [2.695, 2.337, 19.742], [0.834, 6.509, 21.632], [9.585, 10.645, 21.926], [0.836, 9.231, 21.44], [6.488, 10.526, 16.418], [6.146, 6.177, 14.555], [9.588, 9.277, 23.402], [2.583, 9.279, 23.396], [7.833, 2.734, 23.018], [2.582, 4.031, 23.388], [3.568, 6.857, 15.206], [4.617, 5.349, 15.908], [9.582, 4.03, 23.393], [4.333, 1.261, 21.629], [9.417, 8.109, 16.95], [0.03, 10.887, 15.78], [0.726, 0.917, 13.065], [2.239, 8.074, 17.78], [3.902, 8.371, 16.626], [1.086, 1.167, 19.204], [4.335, 6.513, 21.625], [3.497, 4.286, 17.278], [6.081, 4.03, 23.384], [2.621, 5.568, 19.822], [2.582, 10.647, 21.922], [7.84, 1.481, 19.098], [2.588, 6.836, 23.441], [5.62, 5.091, 19.665], [7.836, 1.257, 21.634], [9.57, 0.802, 19.829], [0.718, 8.919, 12.108], [4.878, 9.962, 17.604], [2.583, 1.591, 23.444], [8.372, 3.371, 18.621], [0.831, 1.259, 21.635], [4.331, 3.987, 21.429], [6.083, 10.648, 21.921], [4.791, 2.361, 18.264], [6.085, 6.837, 23.44], [9.718, 0.288, 11.152], [7.839, 3.981, 21.432], [7.836, 6.51, 21.629], [0.802, 9.12, 16.523], [3.823, 4.118, 19.361], [4.332, 2.736, 23.014], [4.336, 7.983, 23.019], [9.584, 6.835, 23.445], [9.585, 5.396, 21.917], [6.118, 0.67, 19.838], [0.835, 7.982, 23.024], [6.407, 4.818, 16.967], [6.086, 9.279, 23.393], [2.512, 9.265, 15.463], [4.334, 9.235, 21.437], [6.081, 1.59, 23.442], [1.373, 8.161, 19.623], [6.072, 2.015, 14.312], [5.021, 1.324, 15.546], [2.599, 0.91, 17.607], [8.726, 5.437, 15.537], [7.356, 7.201, 18.614], [7.244, 0.661, 14.503], [5.82, 8.723, 15.484], [7.537, 5.097, 14.246], [10.176, 7.686, 11.362], [2.522, 3.201, 14.045], [1.638, 4.575, 13.545], [2.138, 7.849, 13.683], [0.392, 9.644, 18.521], [9.296, 7.131, 15.484], [7.038, 3.443, 14.631], [6.179, 6.009, 18.321], [0.406, 7.716, 15.086], [9.245, 1.333, 13.777], [9.628, 2.748, 15.458], [4.827, 6.757, 17.443]]}, "run_times": ["melt and quench of 2 cells with the learned potential PET-MAD, 64 runs (164 atoms): 2,095 to 5,584 s each on 4 vCPUs (AMD EPYC, Intel Xeon).", "r²SCAN relaxation in VASP, 128 runs (164 atoms): 663 to 18,390 s each on 16 vCPUs (AMD EPYC, Intel Xeon).", "HSE06 single point in VASP, 4 runs (164 atoms): 1,049 to 1,639 s each on 16 vCPUs (AMD EPYC, Intel Xeon)."]}